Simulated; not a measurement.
{"formula": "C9H14N2O2", "space_group": "P2_1", "property": "effective masses", "method": {"name": "r²SCAN+rVV10 without spin–orbit coupling or phonons, as the bare bands' conductivity masses, averaged over each edge's carriers at 300 K", "program": "The DFT code and BoltzTraP2 26.3.1"}, "notes": ["A carrier's mass is the harmonic mean over directions.", "The distance to the next band is the least at one k-point, among the states within 0.1 eV of the edge.", "Coordinates of k are in the reciprocal axes of the conventional cell.", "The remaining notes are on the crystal's structure and ground state.", "In a crystal of molecules, the gap in r²SCAN+rVV10 was typically 35 to 45% narrower than by G₀W₀ in our tests."], "structure": {"cell": {"a": 6.555, "b": 9.877, "c": 6.751, "beta": 92.85}, "sites": [["C", "2a", -0.0007, 0, 0.308], ["C", "2a", 0.0037, 0.2178, 0.1397], ["C", "2a", 0.1268, 0.7294, 0.6807], ["C", "2a", 0.1893, 0.5823, 0.6441], ["C", "2a", 0.1591, 0.3296, 0.114], ["C", "2a", 0.2678, 0.0473, 0.0773], ["C", "2a", 0.3031, 0.1314, 0.7316], ["C", "2a", 0.3658, 0.1538, 0.9514], ["C", "2a", 0.4055, 0.2312, 0.5965], ["H", "2a", 0.0367, 0.4023, 0.7607], ["H", "2a", 0.0333, 0.7687, 0.5552], ["H", "2a", 0.0952, 0.7141, 0.997], ["H", "2a", 0.0994, 0.9817, 0.4395], ["H", "2a", 0.1364, 0.1357, 0.7121], ["H", "2a", 0.2325, 0.5637, 0.4927], ["H", "2a", 0.256, 0.7973, 0.7086], ["H", "2a", 0.3179, 0.554, 0.745], ["H", "2a", 0.3476, 0.0277, 0.6961], ["H", "2a", 0.3484, 0.3339, 0.6145], ["H", "2a", 0.3789, 0.2027, 0.4412], ["H", "2a", 0.4365, 0.3611, 0.9954], ["H", "2a", 0.4299, 0.7343, 0.3702], ["H", "2a", 0.4689, 0.6376, 0.0315], ["O", "2a", 0.1307, 0.4463, 0.1703], ["O", "2a", 0.3375, 0.9308, 0.0925], ["N", "2a", 0.1047, 0.0868, 0.1707], ["N", "2a", 0.3264, 0.2902, 0.0221]], "relaxed_in": "r²SCAN+rVV10", "starting_structure": "a measured one from the Crystallography Open Database"}, "values": {"electron_mass_mₑ": 3.9, "electron_masses_by_direction_mₑ": {"along b": 2.8, "at 7° from a": 3.2, "at 7° from the normal to the ab plane": 11}, "electron_density_of_states_mass_mₑ": 5.5, "effective_density_of_conduction_states_at_300_K_per_cm3": 3.2e+20, "conduction_bottom_at": "near k = (0.27, 0, −0.21)", "distance_to_the_next_conduction_band_eV": 0.05, "hole_mass_mₑ": 5.7, "hole_masses_by_direction_mₑ": {"along b": 2.9, "normal to the bc plane": 6.9, "along c": 32}, "hole_density_of_states_mass_mₑ": 7.3, "effective_density_of_valence_states_at_300_K_per_cm3": 5e+20, "valence_top_at": "near k = (0.42, 0, 0.39)", "distance_to_the_next_valence_band_eV": 0.02}, "ground_state": {"method": "r²SCAN+rVV10", "program": "dft", "energy_above_hull_meV_per_atom": 121, "magnetic_order": "none"}, "notes_on_the_results": {"notes": ["The remaining notes are on the crystal's structure and ground state.", "Its volume ends 9% smaller than in the measured structure from which it began. The calculation leaves out thermal and zero-point expansion."], "on_the_method": {"known_error": "We have no test on crystals of molecules or on bands as narrow as its electrons' and holes', whose masses depend strongly on the functional, and whose real carriers often hop as small polarons."}}, "run_times": {"this_property": ["r²SCAN+rVV10 single point with band energies, 6 runs (54 atoms, 24 k-points): from 10 s (bands at 2 k-points) to 1.7 min (bands at 320 k-points) on 16 vCPUs, summing to 5.4 min.", "BoltzTraP2, band interpolation and Boltzmann transport (54 atoms, 8 bands, 534 irreducible k-points): 8 s on 4 vCPUs (AMD EPYC).", "Together these used 87 vCPU-minutes."]}}